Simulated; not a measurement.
{"formula": "Ra2LaIrO6", "space_group": "Fm-3m", "property": "optical response and colour of a metal", "method": {"name": "r²SCAN", "program": "dft", "known_error": "In our tests on 21 metals, its reflectance near 633 nm missed the measured one by 4 percentage points in the median, but by 19 to 28 in copper, TiN and AuAl₂, and in an earlier test by 38 in VN."}, "notes": ["The spectrum is that of independent particles, without local fields or spin–orbit coupling. The free electrons' damping isn't calculated, but taken as 0.1 eV. The transitions between bands are smeared by 0.1 eV, and their lifetimes, which would smooth peaks and dips, are left out.", "A reflectance is a flat surface's at normal incidence, and the colour is that of its mirror reflection in daylight. They and ε are means over polarisations. The film is free-standing and has that mean ε, and the sunlight is AM1.5G. The sphere is far smaller than the wavelength, and a value for a range is a mean over photon energy. The dip is the lowest clear local minimum from 390 to 750 nm, and its place is only rough.", "These are the figures of the magnetic order that is given, and can change much with that order. The plasma energy and colour can be far off if the moments are false. r²SCAN misplaces the f levels of La, so the transitions from or to them are unreliable.", "The lowest plasmon is taken as the first energy at which ε₁ rises through zero with an ε₂ under 2, or under 5 if that zero is sharp. The strongest peak of energy loss can lie far higher.", "The remaining notes are on the crystal's structure and ground state.", "Nearly all the compounds of Ra from which the hull is built are copies of like elements' compounds, so a missing competing phase is likelier than usual.", "Without a U, r²SCAN can turn an insulating oxide or halide with moments into a metal.", "The magnetic orders were compared without spin–orbit coupling, which is strong on Ir, and can change which is lowest.", "r²SCAN can give a metal moments that are too large, or that the real one lacks, and can choose the wrong order."], "caution": "The crystal's structure or ground state is in some doubt; see the notes after the results.", "values": {"unscreened_plasma_energy_of_free_electrons_eV": 1.6, "lowest_plasmon_eV": 0.9, "interband_onset_eV": null, "width_of_clear_window_above_plasmon_eV": 1.19, "reflectance_percent": {"450 nm": 25, "550 nm": 18, "633 nm": 17, "650 nm": 16}, "permittivity_at_633_nm": {"ε1": 5.8, "ε2": 0.51}, "dip_in_reflectance": {"wavelength_nm": 420, "reflectance_percent": 9}, "interband_ε2": {"0.5 eV": 1.7, "0.75 eV": 0.22, "1 eV": 0.03, "1.25 eV": 0.0, "1.5 eV": 0.0, "2 eV": 0.64, "3 eV": 1.4, "5 eV": 0.75}, "colour_CIELAB": {"L*": 51, "a*": -2, "b*": -6, "C*": 7}, "sunlight_absorbed_by_an_opaque_piece_percent": 80, "daylight_through_a_10_nm_film_percent": 80, "absorption_of_a_small_sphere_in_water_um2_per_um3": {"400 to 700 nm": 8.2, "700 to 1350 nm": 0.56}, "mean_interband_ε2_from_800_to_2500_nm": 0.2}, "structure": {"cell": {"a": 8.655}, "sites": [["Ra", "8c", 0.25, 0.25, 0.25], ["La", "4a", 0, 0, 0], ["Ir", "4b", 0.5, 0.5, 0.5], ["O", "24e", 0.2723, 0, 0]], "relaxed_in": "r²SCAN", "starting_structure": "a guess, made by putting other elements into another crystal's structure, with its cell estimated from like compounds, by learned potentials and a fit to DFT's volumes"}, "ground_state": {"method": "r²SCAN", "program": "dft", "energy_above_hull_meV_per_atom": 0, "magnetic_order": "ferromagnetic"}, "notes_on_the_results": {"notes": ["With the transitions between bands, the lowest plasmon lies at 0.90 eV, where the mean ε₁ rises through zero and ε₂, with the free electrons' part, is 0.42.", "Up to 8 eV, the mean ε₂ of the transitions between bands has local peaks of 6.6 at 2.7 eV, 5.8 at 5.7 eV and 7.5 at 7.4 eV. It is already over 1 at 0.3 eV, the lowest energy that is looked at, so no onset is given. But it falls under 1 higher up. Counting only energies below 5 eV, it stays there longest from 0.56 eV, and that stretch ends at 2.09 eV. It stays under 1 from the plasmon up to 2.09 eV, which is a clear window of 1.19 eV.", "Between 0.5 and 5 eV, a small sphere of it in water absorbs with its most prominent peak at 0.71 eV, where its cross-section for each volume is 76 μm² per μm³ and ε is −3.5 + 1.0i. The sphere's plasmon needs ε₁ near −3.5 and a small ε₂.", "The remaining notes are on the crystal's structure and ground state.", "The Ir ions lie on a symmetry axis and, by a rough count from the net moment, may have their d level partly filled. Uniform strains that split it led to no clearly lower state, but no run started from a Jahn–Teller distortion that alternates from ion to ion. So r²SCAN could have missed a gap that needs such a distortion, or an order of the orbitals or charges.", "By the formula's charges, its Ir has four 5d electrons, and in an octahedron spin–orbit coupling usually leaves such an ion with no moment (J = 0). So the real crystal may well have no moments on Ir, and no order of them. In our tests K₂OsBr₆ and Ba₂YIrO₆ kept their moments even with the coupling, though both are really non-magnetic (Warzanowski et al., doi:10.1103/PhysRevB.108.125120, 2023; and Hammerath et al., arXiv:1707.06027, 2017)."]}, "run_times": {"this_property": ["r²SCAN single point with independent-particle optics (10 atoms, 8×8×8 k-mesh, 76 empty bands, k·p interpolation between the k-points, spin-polarised): 42 min on 4 vCPUs (Intel Xeon)."]}}